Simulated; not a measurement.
{"material": "amorphous Bi₂₈Te₇₂ oxide", "family": "optical oxide films and glasses", "design": {"base": "Te", "second": "Bi", "second_percent": 28, "third": null, "third_percent": 0, "fourth": null, "fourth_percent": 0}, "nominal_atomic_percent": {"Bi": 9.79, "O": 65.03, "Te": 25.17}, "method": "One cell of this glass, which learned potentials quenched from the melt and DFT then relaxed. One cell's values scatter about the glass's. Springs kept the hot anions from pairing. So fast a quench leaves more disorder than a real glass has, and the composition may really crystallise or unmix. VASP then calculated the cells in r²SCAN+rVV10 at one k-point, without spin. A cell counts as relaxed if no force is over 0.15 eV/Å. A learned potential proposes how the ions follow a strain or a field, and directions in which it slides are pinned. That can leave one cell's modulus a fifth too high. The moduli are Voigt's averages, an upper bound. Neighbours are counted within 1.32 times the cation's usual distance to its three nearest anions, and their means are over the cations. The mean bond length averages each kind of bond's median. The formation energy is from the elements' crystals and molecules, whose runs had their own cutoff and k-meshes, with no correction. The electrons' responses are plain r²SCAN's. The spectrum is of independent electrons on a finer mesh, with the empty bands raised by HSE06's shift. Tauc's line is fitted where α is 30,000 to 200,000 per cm, and no gap is given where it ends well below the cells' lowest transitions. The index is at 633 nm, from ε∞ in a finite field, with that spectrum's dispersion.", "check_against_measurements": {"summary": "Against measurements on dense films and bulk glasses of oxides and oxynitrides, this method's mean error, and its root-mean-square error in a change, were: density 1% low and 5% (45 cases); Young's modulus 18% low and 21% (29 cases); index 1% high and 3% (34 cases); dielectric constant κ 3% low and 37% (76 cases); Tauc gap 13% low and 23% (31 cases, and 1 with no value). Over amorphous materials of all sorts, they were 1% high and 2% for 50 bond lengths, and 1% high and 13% for 53 coordination numbers. No formation energy or thermal conductivity was compared.", "properties": {"density": {"bar": "met", "least_change_taken_as_resolved": "12%"}, "Young's modulus": {"bar": "missed, with an error in a change of 21% (23% among films), against a bar of 11% and 64% for predicting no change", "least_change_taken_as_resolved": "26%"}, "refractive index": {"bar": "missed, with an error in a change of 4.1% among films, against a bar of 3.5% and 19% for predicting no change", "least_change_taken_as_resolved": "7%"}, "dielectric constant κ": {"bar": "missed, with an error in a change of 37% (45% among films), against a bar of 15% and 90% for predicting no change", "least_change_taken_as_resolved": "57%"}, "Tauc gap": {"bar": "missed, with an error in a change of 23%, against a bar of 9% and 39% for predicting no change", "least_change_taken_as_resolved": "26%"}, "mean bond length": {"bar": "missed, with an error in a change of 2.7% among films, against a bar of 2% and 22% for predicting no change", "least_change_taken_as_resolved": "4%"}, "mean coordination number": {"bar": "missed, with an error in a change of 13% (15% among films), against a bar of 10% and 69% for predicting no change", "least_change_taken_as_resolved": "17%"}}}, "atoms_in_the_cell": {"Bi": 10, "O": 65, "Te": 25}, "density_g_per_cm3": 6.538, "youngs_modulus_gpa": 46.979, "mean_coordination": 4.457, "mean_bond_length_angstrom": 2.087, "formation_energy_ev_per_atom": -1.184, "bulk_modulus_gpa": 34.943, "shear_modulus_gpa": 18.41, "failures": [], "structure_from_the_learned_potential": {"cubic_cell_side_angstrom": 11.574, "positions_angstrom": {"Bi": [[8.786, 10.094, 11.065], [2.411, 5.94, 4.921], [5.139, 4.47, 2.795], [8.587, 3.471, 3.064], [3.512, 2.028, 11.381], [5.478, 1.116, 3.839], [3.915, 6.785, 8.183], [0.507, 8.547, 11.126], [0.058, 0.367, 9.295], [6.744, 6.012, 6.013]], "O": [[3.29, 8.365, 4.145], [0.547, 1.247, 11.257], [6.666, 8.368, 6.631], [7.102, 6.194, 10.856], [9.776, 0.25, 0.761], [5.195, 4.204, 0.519], [2.941, 2.135, 6.333], [10.833, 10.462, 6.901], [1.851, 4.318, 11.114], [5.465, 1.656, 5.988], [0.438, 6.532, 4.058], [10.348, 1.294, 5.76], [0.973, 9.425, 5.265], [0.706, 6.044, 1.129], [7.574, 0.8, 11.057], [7.892, 1.578, 4.553], [7.76, 10.169, 4.906], [2.139, 0.935, 1.776], [6.759, 11.245, 2.444], [10.556, 7.837, 6.684], [8.586, 9.225, 2.348], [8.688, 6.111, 7.205], [3.83, 2.588, 3.184], [9.686, 7.565, 0.071], [5.332, 8.052, 9.211], [1.511, 10.103, 9.906], [3.436, 11.431, 4.842], [11.301, 1.724, 2.446], [3.748, 9.507, 6.801], [11.193, 7.455, 9.432], [4.39, 10.137, 2.547], [6.68, 11.039, 7.188], [10.26, 5.055, 2.288], [7.31, 5.241, 3.052], [1.816, 3.756, 2.1], [4.936, 0.913, 1.022], [2.452, 4.676, 6.943], [1.227, 3.099, 8.782], [8.292, 8.251, 9.462], [2.037, 8.389, 1.725], [5.552, 5.538, 7.736], [1.638, 11.445, 7.124], [6.431, 2.866, 2.903], [4.578, 7.116, 5.883], [10.702, 10.24, 10.303], [6.354, 7.637, 3.812], [1.572, 7.051, 6.545], [11.011, 4.749, 10.451], [9.231, 3.787, 5.165], [4.042, 5.504, 10.074], [5.677, 10.944, 9.912], [3.06, 0.667, 9.741], [7.028, 3.696, 6.668], [10.451, 10.323, 4.072], [8.362, 10.887, 9.061], [9.207, 6.999, 3.86], [3.623, 10.256, 0.055], [4.904, 4.396, 5.183], [9.774, 1.728, 9.671], [7.808, 3.546, 10.893], [4.883, 7.437, 0.411], [1.412, 3.898, 4.734], [11.144, 4.917, 7.66], [5.189, 2.455, 10.043], [2.387, 7.455, 10.515]], "Te": [[3.457, 0.132, 6.698], [2.529, 9.658, 2.967], [6.38, 7.909, 10.742], [1.918, 2.236, 3.281], [6.036, 4.178, 10.356], [8.663, 2.227, 6.142], [6.875, 0.498, 9.027], [9.433, 6.75, 9.948], [7.999, 9.7, 6.828], [3.431, 10.38, 9.762], [0.011, 11.276, 5.346], [10.293, 5.944, 6.266], [0.681, 8.715, 7.011], [0.314, 4.193, 0.787], [0.947, 4.918, 9.277], [4.853, 8.912, 5.342], [0.181, 0.308, 1.291], [1.336, 3.155, 6.597], [10.954, 6.833, 2.567], [7.727, 7.246, 2.65], [5.121, 3.358, 6.779], [8.651, 10.851, 3.319], [9.015, 2.048, 11.345], [3.338, 6.292, 0.103], [5.454, 10.691, 1.018]]}}, "structure_relaxed_by_dft": {"cubic_cell_side_angstrom": 11.708, "positions_angstrom": {"Bi": [[8.926, 10.147, 11.068], [2.43, 6.012, 4.933], [5.334, 4.454, 2.82], [8.779, 3.458, 3.263], [3.54, 1.999, 11.466], [5.42, 1.069, 3.733], [3.912, 6.692, 8.258], [0.601, 8.673, 11.256], [0.062, 0.394, 9.367], [6.843, 6.159, 6.095]], "O": [[3.269, 8.501, 4.192], [0.616, 1.271, 11.39], [6.728, 8.557, 6.704], [7.223, 6.299, 10.8], [9.9, 0.412, 0.753], [5.522, 4.129, 0.52], [3.002, 2.219, 6.222], [11.089, 10.537, 7.309], [1.887, 4.446, 11.298], [5.571, 1.717, 5.811], [0.503, 6.666, 4.029], [10.508, 1.269, 6.488], [0.782, 9.527, 5.392], [0.683, 6.139, 1.146], [7.675, 0.811, 11.155], [8.358, 1.592, 4.689], [7.379, 10.538, 4.901], [2.166, 0.948, 1.814], [6.86, 11.355, 2.364], [10.713, 7.873, 6.924], [8.595, 9.232, 2.596], [8.821, 6.114, 7.213], [3.896, 2.613, 3.095], [9.834, 7.76, 0.032], [5.309, 8.059, 9.284], [1.598, 10.157, 9.95], [3.475, 11.602, 4.814], [11.516, 1.823, 2.469], [3.649, 9.713, 6.811], [11.428, 7.546, 9.596], [4.425, 10.241, 2.52], [6.592, 11.214, 7.345], [10.41, 5.114, 2.351], [7.456, 5.24, 3.309], [1.84, 3.83, 2.13], [4.978, 0.846, 0.982], [2.584, 4.73, 7.041], [1.26, 3.143, 8.954], [8.619, 8.477, 9.499], [2.122, 8.494, 1.722], [5.587, 5.518, 7.764], [1.622, 0.031, 7.063], [6.606, 2.813, 3.016], [4.56, 7.255, 6.031], [10.904, 10.421, 10.494], [6.466, 7.646, 3.941], [1.558, 7.085, 6.568], [11.168, 4.77, 10.602], [9.61, 3.784, 5.349], [4.073, 5.484, 10.241], [5.738, 11.093, 10.086], [3.091, 0.63, 9.838], [7.113, 3.823, 6.402], [9.976, 10.438, 4.856], [8.401, 11.033, 9.133], [9.361, 7.019, 3.954], [3.68, 10.336, 11.698], [4.889, 4.509, 5.124], [9.934, 1.677, 9.789], [7.884, 3.41, 10.494], [4.965, 7.432, 0.354], [1.327, 4.075, 4.881], [11.285, 4.978, 7.793], [5.176, 2.484, 10.109], [2.429, 7.474, 10.678]], "Te": [[3.44, 0.23, 6.658], [2.575, 9.769, 2.952], [6.366, 7.937, 10.807], [1.957, 2.26, 3.214], [6.092, 4.161, 10.416], [8.882, 2.314, 6.342], [6.928, 0.515, 9.194], [9.619, 6.946, 10.041], [7.923, 10.0, 6.762], [3.496, 10.489, 9.831], [11.518, 11.345, 5.637], [10.477, 6.007, 6.377], [0.709, 8.745, 7.128], [0.337, 4.287, 0.802], [0.938, 4.934, 9.403], [4.779, 9.027, 5.444], [0.094, 0.392, 1.264], [1.437, 3.258, 6.641], [11.073, 6.887, 2.604], [7.848, 7.25, 2.799], [5.254, 3.402, 6.638], [8.586, 10.926, 3.435], [9.074, 2.103, 11.381], [3.358, 6.296, 0.096], [5.506, 10.768, 0.979]]}}, "run_times": ["melt and quench on the learned potential PET-MAD-S 1.6 (with VASP's single points, to correct its pressure), 6 runs (100 to 103 atoms): 4,356 to 7,715 s each on 4 vCPUs (Intel Xeon).", "r²SCAN+rVV10 relaxation in VASP, 6 runs (100 to 103 atoms): 454 to 2,270 s each on 16 vCPUs (AMD EPYC, Intel Xeon).", "r²SCAN response to a field in VASP, 4 runs (100 to 103 atoms): 1,027 to 2,408 s each on 16 vCPUs (AMD EPYC, Intel Xeon).", "r²SCAN+rVV10 force constants in VASP, 4 runs (100 to 103 atoms): 463 to 786 s each on 16 vCPUs (AMD EPYC, Intel Xeon).", "r²SCAN+rVV10 elastic constants in VASP, 6 runs (100 to 103 atoms): 843 to 1,393 s each on 16 vCPUs (AMD EPYC, Intel Xeon).", "HSE06 levels in VASP, 4 runs (100 to 103 atoms): 254 to 433 s each on 16 vCPUs (AMD EPYC, Intel Xeon).", "r²SCAN optical spectrum in VASP, 4 runs (100 to 103 atoms): 389 to 1,012 s each on 16 vCPUs (AMD EPYC, Intel Xeon)."]}